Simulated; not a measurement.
{"formula": "Rh2FeSi", "space_group": "P4/mmm", "property": "optical response and colour of a metal", "method": {"name": "r²SCAN", "program": "dft", "known_error": "In our tests on 21 metals, its reflectance near 633 nm missed the measured one by 4 percentage points in the median, but by 19 to 28 in copper, TiN and AuAl₂, and in an earlier test by 38 in VN."}, "notes": ["The spectrum is that of independent particles, without local fields or spin–orbit coupling. The free electrons' damping isn't calculated, but taken as 0.1 eV. The transitions between bands are smeared by 0.1 eV, and their lifetimes, which would smooth peaks and dips, are left out.", "A reflectance is a flat surface's at normal incidence, and the colour is that of its mirror reflection in daylight. They and ε are means over polarisations. The film is free-standing and has that mean ε, and the sunlight is AM1.5G. The sphere is far smaller than the wavelength, and a value for a range is a mean over photon energy. The dip is the lowest clear local minimum from 390 to 750 nm, and its place is only rough.", "These are the figures of the magnetic order that is given, and can change much with that order. The plasma energy and colour can be far off if the moments are false.", "The lowest plasmon is taken as the first energy at which ε₁ rises through zero with an ε₂ under 2, or under 5 if that zero is sharp. The strongest peak of energy loss can lie far higher. Over 8 eV ε₁ often grazes zero, so the plasmon can be many eV wide, and another zero could have counted. Its energy hasn't been tested against measurement.", "The remaining notes are on the crystal's structure and ground state.", "r²SCAN puts the magnetic metals Cr, Fe and Co too low in energy beside many of their compounds, so one that has been made can seem unstable, most of all where that element is among its competing phases.", "r²SCAN can give a metal moments that are too large, or that the real one lacks, and can choose the wrong order."], "caution": "The crystal's structure or ground state is in some doubt; see the notes after the results.", "values": {"unscreened_plasma_energy_of_free_electrons_eV": 5.72, "least_unscreened_plasma_energy_over_polarisations_eV": 5.36, "polarisation_of_plasmon_and_onset": "along c", "lowest_plasmon_eV": 21.71, "interband_onset_eV": null, "reflectance_percent": {"450 nm": 47, "550 nm": 49, "633 nm": 53, "650 nm": 54}, "permittivity_at_633_nm": {"ε1": 0.48, "ε2": 19}, "dip_in_reflectance": {"wavelength_nm": 440, "reflectance_percent": 47}, "interband_ε2": {"0.5 eV": 13, "0.75 eV": 13, "1 eV": 17, "1.25 eV": 22, "1.5 eV": 24, "2 eV": 18, "3 eV": 18, "5 eV": 6.2}, "colour_CIELAB": {"L*": 76, "a*": 3, "b*": 2, "C*": 4}, "sunlight_absorbed_by_an_opaque_piece_percent": 44, "daylight_through_a_10_nm_film_percent": 26, "width_of_hyperbolic_range_eV": 0.0, "absorption_of_a_small_sphere_in_water_um2_per_um3": {"400 to 700 nm": 14, "700 to 1350 nm": 5.8}, "mean_interband_ε2_from_800_to_2500_nm": 18}, "structure": {"cell": {"a": 2.811, "c": 6.559}, "sites": [["Rh", "2g", 0, 0, 0.2793], ["Fe", "1c", 0.5, 0.5, 0], ["Si", "1d", 0.5, 0.5, 0.5]], "relaxed_in": "r²SCAN", "starting_structure": "a calculated one from the Alexandria database"}, "ground_state": {"method": "r²SCAN", "program": "dft", "energy_above_hull_meV_per_atom": 70, "magnetic_order": "ferromagnetic"}, "notes_on_the_results": {"notes": ["The free electrons' plasma energy is 5.72 eV (5.4 across c and 6.4 along c). The plasmon is given for light polarised along c, where the crystal conducts best. That polarisation's ε₁ first rises through zero at 1.34 eV, but with an ε₂ of 19 that is too damped to count as a plasmon. The lowest zero that is sharp, or has little loss, is the plasmon at 21.71 eV.", "Up to 8 eV, the mean ε₂ of the transitions between bands has a local peak of 24 at 1.5 eV. For light polarised along c, the ε₂ of the transitions between bands is already over 1 at 0.3 eV, the lowest energy that is looked at, so no onset is given. A clear window, in which it stays under 1 just above the plasmon, is looked for only where the plasmon lies under 5 eV.", "At 633 nm, by axis, ε is 2.5 + 20i across c and −3.6 + 18i along c. Depending on the polarisation, it reflects 51% across c and 56% along c, a contrast of 5 points.", "The absorption of a small sphere of it in water has no strong, clear peak between 0.5 and 5 eV, but rises to 75 μm² per μm³ by 5 eV. The sphere's plasmon needs ε₁ near −3.5 and a small ε₂.", "From 1.61 eV to 2.28 eV, ε₁ is negative for one polarisation and positive for another, and that is the widest of several such stretches. But to count as hyperbolic it has to be larger in size than ε₂ in both, and no such range is 0.05 eV wide. Within that stretch it comes nearest at 2.12 eV, where ε is 2.8 + 18i across c and −2.4 + 15i along c.", "The remaining notes are on the crystal's structure and ground state.", "Another structure of this formula, one built by analogy with a form of Rh₂FeSn, in space group I4/mmm, lies 19 meV per atom below the crystal."]}, "run_times": {"this_property": ["r²SCAN single point with independent-particle optics (4 atoms, 4,624 k-points, 2,312-point k-mesh for the optics, 63 bands, k·p interpolation between the k-points, spin-polarised): 72 s on 4 vCPUs (AMD EPYC)."]}}